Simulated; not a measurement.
{"formula": "BaSrNF", "space_group": "R3m", "property": "surface energy and band edges", "of": {"face": "(1 1 -2 0)", "termination": "BaSrNF, with BaSrNF at 1.90 Å beneath it as cut"}, "method": {"name": "r²SCAN on a slab, with HSE06 for the band edges that are marked so", "program": "dft", "known_error": "In our tests on ten faces, ionisation energies were on average 0.4 eV off in HSE06 and 0.8 in r²SCAN, and up to 1.1 and 1.7 too low (MgO), and seven faces' affinities 0.3 and 0.4 eV off on average, and up to 0.9 and 1.2; the surface energy is untested."}, "notes": ["The band edges are the crystal's own, and leave out the face's states in the gap.", "The cut breaks 4.6 Ba–F (3.09 Å), 4.6 Ba–N (2.65 Å), 4.6 Sr–F (2.68 Å) and 4.6 Sr–N (2.62 Å) bonds per nm², for the two new faces together.", "The slab is bare and stoichiometric. A learned potential (PET-OMat) chose its cut and starting positions, from which r²SCAN relaxed it, with its middle held. A reconstruction may have been missed.", "The remaining notes are on the crystal's structure and ground state.", "The gap in r²SCAN is typically 20 to 30% too narrow, by our tests."], "caution": "Some of these results are doubtful; see the notes after them.", "structure": {"cell": {"a": 3.795, "c": 19.904}, "sites": [["Ba", "3a", 0, 0, 0], ["Sr", "3a", 0, 0, 0.1864], ["N", "3a", 0, 0, 0.5921], ["F", "3a", 0, 0, 0.776]], "relaxed_in": "r²SCAN", "starting_structure": "a calculated one from the Alexandria database", "slab": {"atoms": 40, "thickness_A": 19.0, "surface_cell": {"a": 6.57, "b": 6.99, "gamma": 71.7}}}, "values": {"surface_energy_J_per_m2": 0.63, "ionisation_energy_eV": 2.16, "electron_affinity_eV": -0.07, "ionisation_energy_hse06_eV": 2.43, "electron_affinity_hse06_eV": -0.38, "gap_at_face_eV": 0.96, "empty_surface_states_below_conduction_bottom_eV": 1.28, "tensile_surface_stress_averaged_over_directions_N_per_m": -0.5, "outer_atoms_move_out_from_slab_middle_A": {"Ba": 0.52, "Sr": -0.33, "N": -0.25, "F": -0.55}}, "ground_state": {"method": "r²SCAN", "program": "dft", "energy_above_hull_meV_per_atom": 16, "magnetic_order": "none"}, "notes_on_the_results": {"notes": ["Relaxing moves F atoms by up to 1.4 Å, so the values are of a face that has rearranged, and may no longer end as it was cut.", "The lowest of the face's empty states lies only 1.20 eV under the vacuum level, and so may reach well outside the face."]}, "run_times": {"this_property": ["The learned potential PET-OMat, first guess at the structure, which DFT may not use (4 atoms): 13 s on 4 vCPUs (AMD EPYC).", "The learned potential PET-OMat, screening and relaxations of candidate slabs, 6 runs (at most 128 atoms): from 26 s (1 face) to 2.3 min (13 faces) on 16 vCPUs (AMD EPYC), summing to 5.3 min.", "r²SCAN single point, 19 runs: from 11 s (24 atoms, 24 k-points, cell with vacuum) to 4.1 min (80 atoms, 40 k-points, cell with vacuum) on 16 vCPUs (AMD EPYC), summing to 20 min.", "r²SCAN single point, 15 runs: from 6 s (4 atoms, 144 k-points) to 98 s (4 atoms, 2,400 k-points) on 4 vCPUs (AMD EPYC), summing to 6.9 min.", "r²SCAN relaxation in a fixed cell, 2 runs (cell with vacuum): 20 s (28 atoms, 9 k-points, 5 steps) and 66 s (40 atoms, 16 k-points, 8 steps) on 16 vCPUs (AMD EPYC).", "r²SCAN single point with band energies (40 atoms, 25 k-points, bands at 20 k-points, cell with vacuum): 64 s on 16 vCPUs (AMD EPYC).", "r²SCAN single point with band energies (4 atoms, 108 k-points, bands at 1 k-point): 5 s on 4 vCPUs (AMD EPYC).", "HSE06 single point with band energies (4 atoms, 108 k-points, bands at 2 k-points): 11 s on 16 vCPUs (AMD EPYC).", "HSE06 single point (28 atoms, 9 k-points, cell with vacuum): 43 s on 16 vCPUs (AMD EPYC).", "Together these used 8.2 vCPU-hours.", "These runs were for 9 cuts of its faces together."]}}